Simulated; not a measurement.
{"fragment": "SiBr3Cl", "formula": "SiBr3Cl", "face": "TiSi(210)", "about": "Part of a network of reactions for the thermal atomic layer deposition of TiSi on itself. The slab was cut from the crystal at rev-vdW-DF2's lattice (a = 6.520, b = 3.632, c = 4.994 Å), and is 8.2 Å thick, with its lowest 56% of atoms held and Si outermost. In rev-vdW-DF2 it had the lowest surface energy of 38 endings of 9 low-index faces that aren't polar, each in its smallest cell, at chemical potentials midway between those of the film's equilibria with its two neighbouring solids. In rev-vdW-DF2's tests of this slab with Cl, CO and an adatom, a finer k-mesh than the energies' moved an energy of adsorption by up to 0.005 eV (0.3%), a wider cell (where the site was the same) by 0.006 eV (0.4%), and more held layers by 0.03 eV (1.6%), where the percentages are of those energies' mean size.", "method": "Plane-wave PAW DFT. rev-vdW-DF2 made the structures and vibrations, from starts that learned potentials proposed, and r²SCAN+rVV10, optB88-vdW and RPBE are single points on those structures. optB88-vdW is close kin to rev-vdW-DF2, so their agreement shows little, and RPBE has no dispersion, so it binds large fragments too weakly. A star marks what is adsorbed. Each fragment is alone in its cell on a clean face, where a film that grows is crowded and rough. Energies are electronic, with no zero-point energy unless they say so. The slab is Ti32Si32, with its lowest 36 atoms held, in a cell of 0.97 nm² by 27.5 Å, with a dipole correction. Its k-mesh is 2×2 shifted for structures and 3×3 shifted for energies, which are extrapolated from a Gaussian smearing of 0.2 eV. Each energy had a search for lower electronic states. rev-vdW-DF2's also tested for a magnet, and the other methods have spin only where it found one. Free molecules and solids were relaxed in rev-vdW-DF2 too, in cells and meshes of their own, and each method has one cutoff for them and the slab. Atoms count as bonded within 1.22 times the sum of their covalent radii plus 0.1 Å, and hollows of different stacking aren't told apart. Wavenumbers are with the slab held still, so by the reduced mass the stretch of a bond to one of its atoms is too low, by up to about half where that atom is much the lighter.", "search": "The learned potential PET-MAD relaxed 112 starts, which were made by bringing the free molecule down onto the face, so a form that lies behind a barrier isn't among them. It then tried 96 changes to the lowest. Another learned potential relaxed 144 more starts. DFT relaxed 5 of the proposed structures.", "known_errors": ["Against 9 binding energies of H, O and small molecules on Ru, Rh and Ir, derived from measurements, the mean absolute error was 0.33 eV (29% of the mean size) in rev-vdW-DF2, 0.49 (43%) in r²SCAN+rVV10, 0.33 (29%) in optB88-vdW and 0.29 (25%) in RPBE. In rev-vdW-DF2, all of them were too strong. RPBE's error is mostly that of NH₃ and two alkanes, which it binds too weakly or not at all. In rev-vdW-DF2, 7 differences between them of over 0.2 eV (0.61 on average) were 25% off, and 100% had the right sign. So rev-vdW-DF2 missed our pass mark (0.2 eV and 25%, with differences under 50% off and 85% right in sign). Trends between faces are barely tested. No measured case had a halogen, a precursor or a large ligand, or was on Mo or a compound.", "A random 75 early fragments were searched again, about three times as hard and from another seed. In rev-vdW-DF2 that found a state over 0.1 eV lower (3% of a mean formation energy) in 6 of them, by at most 0.8 eV. The larger ones among them had had about 50 to 65 starts on PET-MAD, where later ones have 112."], "adsorption_energy_eV": {"reaction": "SiBr3Cl(g) → SiBr3Cl*", "rev-vdW-DF2": -0.76, "r²SCAN+rVV10": -0.74, "optB88-vdW": -0.86, "RPBE": 0.19, "range": "1.05 eV, 165% of their mean size (0.12 eV without RPBE)", "signs": "differ, but only by RPBE's"}, "formation_energy_eV": {"reaction": "HCl(g) + SiH4(g) + 3 HBr(g) → SiBr3Cl* + 4 H2(g)", "rev-vdW-DF2": -3.79, "r²SCAN+rVV10": -3.92, "optB88-vdW": -3.98, "RPBE": -2.47, "range": "1.51 eV, 43% of their mean size (0.19 eV without RPBE)", "signs": "agree"}, "desorption": {"about": "Whole, by detailed balance with an ideal gas, assuming that every collision sticks with no barrier, on 15 sites a nm². It may react sooner. The adsorbate's atoms vibrate harmonically on a rigid slab, with imaginary modes and those under 50 cm⁻¹ raised to that, which understates the entropy of what is loosely bound.", "°C": [200, 300, 400], "rev-vdW-DF2_zero_point_change_on_adsorbing_eV": 0.01, "free_energy_of_adsorption_at_10_Pa_eV": {"rev-vdW-DF2": [0.55, 0.81, 1.06], "r²SCAN+rVV10": [0.56, 0.82, 1.08], "optB88-vdW": [0.45, 0.71, 0.97]}, "log10_rate_constant_per_s": {"rev-vdW-DF2": [9.5, 10.7, 11.5], "r²SCAN+rVV10": [9.7, 10.9, 11.7], "optB88-vdW": [8.5, 9.9, 10.8], "range": [1.2, 1.0, 0.9]}, "unbound_at_this_structure_or_too_weakly_bound_for_a_rate_in": ["RPBE"]}, "in_rev-vdW-DF2": {"bonded": "Br to 1 Ti", "bonds_to_the_slab_Å": {"Br3–Ti(s)": [2.77]}, "own_bonds_Å": {"Cl1–Si2": 2.05, "Si2–Br3": 2.29, "Si2–Br4": 2.22, "Si2–Br5": 2.21}, "bader_charge_e": -0.13, "bader_charges_e": {"Cl1": -0.71, "Si2": 2.47, "Br3": -0.63, "Br4": -0.64, "Br5": -0.62}, "work_function_eV": {"clean": 4.59, "with_it": 4.27}, "d_band_centre_of_the_bonded_atoms_when_clean_eV": 0.99, "largest_move_of_a_slab_atom_Å": 0.09, "wavenumbers_cm-1": "16 19 24 33 37 65 89 100 134 141 149 230 416 462 553", "poses_and_their_eV_above_it_on_the_structures_mesh": [["Br to 1 Ti", 0.0], ["Br to 1 Ti", 0.04], ["Br to 1 Ti (×2)", 0.04]], "structure_Å": "Cl1 0.00 0.00 5.51; Si2 0.45 0.69 3.64; Br3 -1.47 0.52 2.41; Br4 2.00 -0.58 2.68; Br5 1.09 2.80 3.76; Ti(s) -1.11 0.78 -0.32"}, "run_times": ["a search for a fragment's poses with the learned potential PET-MAD (69 atoms): 404 s on 16 vCPUs (Intel Xeon).", "relaxations with a learned potential, and not DFT (69 atoms): 19 s on one shared H100.", "rev-vdW-DF2 relaxation of a slab, 6 runs (64 to 69 atoms): 52 to 125 s each on 16 vCPUs (Intel Xeon).", "rev-vdW-DF2 single point on a slab, with a search for lower electronic states, 3 runs (64 to 69 atoms): 33 to 312 s each on 16 vCPUs (AMD EPYC, Intel Xeon).", "r²SCAN+rVV10 single point on a slab, with a search for lower electronic states, 2 runs (64 to 69 atoms): 89 to 259 s each on 16 vCPUs (AMD EPYC, Intel Xeon).", "optB88-vdW single point on a slab, with a search for lower electronic states, 2 runs (64 to 69 atoms): 43 to 81 s each on 16 vCPUs (Intel Xeon).", "RPBE single point on a slab, with a search for lower electronic states, 2 runs (64 to 69 atoms): 28 to 33 s each on 16 vCPUs (AMD EPYC).", "rev-vdW-DF2 force constants of an adsorbate by finite differences in the DFT code (69 atoms): 273 s on 16 vCPUs (AMD EPYC)."]}